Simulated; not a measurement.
{"formula": "ZrO(SO4)", "space_group": "C2/c", "property": "spin–orbit splittings at the band edges", "method": {"name": "r²SCAN with spin–orbit coupling", "program": "dft", "known_error": "In our tests on 11 semiconductors with no atom heavier than tellurium, r²SCAN's split-off energies were typically 5% under the measured ones (in Carrier and Wei, arXiv:cond-mat/0403409), while its gaps are usually too narrow, and its spin splittings have had only one test against measurement (Sakano et al., arXiv:1205.3005)."}, "notes": ["The bands, and so the gap, were made self-consistent with spin–orbit coupling, with no atom moved.", "The crystal has an inversion, which with time reversal keeps every level twofold, so no band's spins are split.", "Coordinates of k are in the reciprocal axes of the conventional cell.", "The remaining notes are on the crystal's structure and ground state.", "The gap in r²SCAN is typically 20 to 30% too narrow, by our tests."], "caution": "The crystal's structure or ground state is in some doubt; see the notes after the results.", "structure": {"cell": {"a": 5.377, "b": 14.482, "c": 9.941, "beta": 91.56}, "sites": [["Zr", "4c", 0.25, 0.25, 0], ["Zr", "4e", 0, 0.0835, 0.25], ["S", "8f", 0.2475, 0.392, 0.4292], ["O", "8f", 0.0009, 0.3497, 0.0845], ["O", "8f", 0.0637, 0.1815, 0.5899], ["O", "8f", 0.2114, 0.1686, 0.1597], ["O", "8f", 0.2209, 0.0672, 0.4347], ["O", "8f", 0.2268, 0.0372, 0.6733]], "relaxed_in": "r²SCAN", "starting_structure": "a calculated one from the Open Quantum Materials Database"}, "values": {"r²SCAN_gap_without_the_coupling_eV": 4.69, "r²SCAN_gap_with_the_coupling_eV": 4.69, "valence_top_at": "zone-boundary point k = (0, 1, 0)", "conduction_bottom_at": "Γ", "valence_spin_splitting_meV": 0, "valence_spin_splitting_coefficient_α_eV_Å": 0, "conduction_spin_splitting_meV": 0, "conduction_spin_splitting_coefficient_α_eV_Å": 0}, "ground_state": {"method": "r²SCAN", "program": "dft", "energy_above_hull_meV_per_atom": 15, "magnetic_order": "none"}, "notes_on_the_results": {"notes": ["Without the coupling, neither edge is a threefold level that lies clear of the other bands, so no split-off energy is given.", "The remaining notes are on the crystal's structure and ground state.", "Another structure of this formula, one built by analogy with a form of TiSO₅, in space group Pnma, lies 10 meV per atom below the crystal."]}, "run_times": {"this_property": ["r²SCAN+SOC single point with band energies (28 atoms, 30 k-points, with a search for the band edges over many further k-points): 22 s on 16 vCPUs (AMD EPYC)."]}}